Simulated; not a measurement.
{"formula": "CsY(BH4)4", "space_group": "I4_1/a", "property": "band gap", "method": {"name": "HSE06, without phonons or spin–orbit coupling, but for the values that name the coupling", "program": "dft"}, "notes": ["HSE06's band edges were sought on its k-mesh, at points where the ground state's bands lie at or near their edges, and where its own levels pointed to a narrower gap. So a place that symmetry doesn't fix is usually taken from those bands, and is only rough.", "Coordinates of k are in the reciprocal axes of the conventional cell.", "The remaining notes are on the crystal's structure and ground state.", "A crystal with this formula and space group has been made, but this one began from another, predicted structure, and needn't have the same arrangement of atoms."], "values": {"band_gap_eV": 7.4, "gap_type": "indirect, but nearly direct", "valence_top_at": "near k = (0.08, 0.22, 0)", "conduction_bottom_at": "zone-boundary point k = (0, 0, 1)", "least_direct_gap_eV": 7.42, "least_direct_gap_at": "zone-boundary point k = (0, 0, 1)", "band_gap_with_spin_orbit_eV": 7.4}, "structure": {"origin_choice": 2, "cell": {"a": 7.576, "c": 18.636}, "sites": [["Cs", "4a", 0, 0.25, 0.125], ["Y", "4b", 0, 0.25, 0.625], ["B", "16f", 0.1125, 0.0022, 0.3039], ["H", "16f", 0.0434, 0.0288, 0.7098], ["H", "16f", 0.115, 0.0539, 0.543], ["H", "16f", 0.1204, 0.0319, 0.369], ["H", "16f", 0.1272, 0.42, 0.9804]], "relaxed_in": "r²SCAN", "starting_structure": "a calculated one from the Alexandria database"}, "ground_state": {"method": "r²SCAN", "program": "dft", "energy_above_hull_meV_per_atom": 0, "band_gap_eV": 6.55, "magnetic_order": "none"}, "notes_on_the_results": {"notes": ["Spin–orbit coupling doesn't change the gap in r²SCAN on this structure, and so is taken not to change HSE06's."], "on_the_method": {"known_error": "In our tests on 19 crystals other than halides to which it gave over 6 eV, HSE06 missed the measured gap, mostly an edge of absorption, by 0.65 eV on average, and was usually too narrow."}}, "run_times": {"this_property": ["HSE06 single point with band energies (44 atoms, 9 k-points, bands at 5 k-points): 18 s on 16 vCPUs (Intel Xeon).", "r²SCAN+SOC single point with band energies (44 atoms, 3×3×3 k-mesh, with a search for the band edges over many further k-points): 23 s on 16 vCPUs (Intel Xeon).", "Together these used 11 vCPU-minutes.", "Of these, the runs added for a study of the band edges with spin–orbit coupling (methods run: r²SCAN+SOC) used 6.1 vCPU-minutes.", "A calculation may also rest on runs that weren't added for it."]}}